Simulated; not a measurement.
{"formula": "Ba3Sc2O5S", "space_group": "P4/mmm", "property": "surface energy and band edges", "of": {"face": "(1 1 2)", "termination": "Sc, with Ba at 0.11 Å beneath it as cut"}, "method": {"name": "r²SCAN on a slab, with HSE06 for the band edges that are marked so", "program": "dft", "known_error": "In our tests on ten faces, ionisation energies were on average 0.4 eV off in HSE06 and 0.8 in r²SCAN, and up to 1.1 and 1.7 too low (MgO), and seven faces' affinities 0.3 and 0.4 eV off on average, and up to 0.9 and 1.2; the surface energy is untested."}, "notes": ["The band edges are the crystal's own, and leave out the face's states in the gap.", "The cut breaks 13.3 Ba–O (2.69 to 3.07 Å), 5.3 Ba–S (3.41 Å) and 5.3 Sc–O (2.09 Å) bonds per nm², for the two new faces together.", "The slab is bare and stoichiometric. A learned potential (PET-OMat) chose its cut and starting positions, from which r²SCAN relaxed it, with its middle held. A reconstruction may have been missed.", "The remaining notes are on the crystal's structure and ground state.", "The gap in r²SCAN is typically 20 to 30% too narrow, by our tests."], "caution": "Some of these results are doubtful; see the notes after them.", "structure": {"cell": {"a": 4.145, "c": 11.433}, "sites": [["Ba", "1a", 0, 0, 0], ["Ba", "2g", 0, 0, 0.3479], ["Sc", "2h", 0.5, 0.5, 0.1733], ["O", "1c", 0.5, 0.5, 0], ["O", "4i", 0, 0.5, 0.1979], ["S", "1d", 0.5, 0.5, 0.5]], "relaxed_in": "r²SCAN", "starting_structure": "a calculated one, made by putting other elements into a structure from the Materials Project or the Crystallography Open Database and relaxing it with the learned potential PET-OMat", "slab": {"atoms": 66, "thickness_A": 15.6, "surface_cell": {"a": 5.86, "b": 12.85, "gamma": 90.0}}}, "values": {"surface_energy_J_per_m2": 1.2, "ionisation_energy_eV": 2.9, "electron_affinity_eV": -0.28, "ionisation_energy_hse06_eV": 3.26, "electron_affinity_hse06_eV": -0.57, "gap_at_face_eV": 1.75, "empty_surface_states_below_conduction_bottom_eV": 1.43, "tensile_surface_stress_averaged_over_directions_N_per_m": -0.3, "outer_atoms_move_out_from_slab_middle_A": {"Sc": -0.24}}, "ground_state": {"method": "r²SCAN", "program": "dft", "energy_above_hull_meV_per_atom": 0, "magnetic_order": "none"}, "notes_on_the_results": {"notes": ["The lowest of the face's empty states lies only 1.14 eV under the vacuum level, and so may reach well outside the face."]}, "run_times": {"this_property": ["The learned potential PET-OMat, first guess at the structure, which DFT may not use (11 atoms): 7 s on 4 vCPUs (AMD EPYC).", "The learned potential PET-OMat, screening and relaxations of candidate slabs, 3 runs (at most 128 atoms): from 88 s (1 face) to 5.0 min (12 faces) on 16 vCPUs (AMD EPYC), summing to 9.0 min.", "r²SCAN relaxation in a fixed cell (22 atoms, 9 k-points, cell with vacuum, 6 steps): 18 s on 4 vCPUs (Intel Xeon).", "r²SCAN relaxation in a fixed cell, 5 runs (cell with vacuum): from 17 s (44 atoms, 9 k-points, 6 steps) to 3.3 min (176 atoms, 4 k-points, 7 steps) on 16 vCPUs (AMD EPYC), summing to 7.0 min.", "r²SCAN single point, 6 runs: from 10 s (22 atoms, 48 k-points) to 46 s (44 atoms, 16 k-points, cell with vacuum) on 4 vCPUs, summing to 2.1 min.", "r²SCAN single point, 6 runs: from 13 s (22 atoms, 44 k-points) to 2.1 min (176 atoms, 4 k-points, cell with vacuum) on 16 vCPUs (AMD EPYC), summing to 4.7 min.", "r²SCAN single point with band energies, 3 runs (cell with vacuum): from 32 s (44 atoms, 16 k-points, bands at 17 k-points) to 5.2 min (176 atoms, 4 k-points, bands at 14 k-points) on 16 vCPUs (AMD EPYC), summing to 7.0 min.", "r²SCAN single point with band energies (11 atoms, 36 k-points, bands at 1 k-point): 5 s on 4 vCPUs (Intel Xeon).", "HSE06 single point with band energies (11 atoms, 36 k-points, bands at 1 k-point): 12 s on 16 vCPUs (AMD EPYC).", "HSE06 single point, 3 runs (cell with vacuum): from 21 s (22 atoms, 9 k-points) to 3.4 min (110 atoms, 2 k-points) on 16 vCPUs (AMD EPYC), summing to 4.5 min.", "Together these used 8.8 vCPU-hours.", "These runs were for 3 cuts of its faces together."]}}